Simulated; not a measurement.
{"property": "hyperfine couplings of a paramagnetic defect, as ESR and ENDOR would see them", "host": "β-Si₃N₄", "formula": "Si3N4", "defect": "a vacancy of N", "symbol": "v_N", "charge": 0, "spin_S": "1/2", "lies_on": "site 1 of N's 2 kinds (3 Si at a mean 1.73 Å in the crystal)", "method": "Every coupling is calculated by DFT, and not measured, in the plane-wave PAW program VASP 6.6.1 (a patched build), with the tensors as in Szász, Hornos, Marsman and Gali (Phys. Rev. B 88, 075202). Each is under its method's name: the screened hybrid HSE06; DD-PBE0, an unscreened hybrid with a share of 1/ε∞ = 0.248 of exact exchange (with ε∞ from r²SCAN in our DFT code); the meta-GGA r²SCAN; or the GGA PBEsol. With less exact exchange a trapped carrier tends to spread further. The cell has 168 sites, on r²SCAN's lattice from our DFT code, with the Γ point alone, a cutoff of 400 eV and the PAW files N and Si_GW. The starting structure and the spin came from an earlier search over sites, shapes and spins, in r²SCAN and HSE06 in our DFT code. HSE06 relaxed it at that spin, aiming at forces under 0.05 eV/Å. Each method was then made self-consistent at that one structure and spin, from HSE06's orbitals. The contact term includes VASP's perturbative term for the core's polarisation at N, which VASP finds with a GGA's potential in every method. It leaves out the frozen core's polarisation at Si. The calculation is scalar-relativistic, with no spin–orbit coupling, and so has no g shift and no orbital term. It has no vibrations either. Nuclear spins, moments and abundances are from EasySpin's table, after Stone (IAEA INDC(NDS)-0658 and 0650).", "lab_check": "For nuclei other than transition-metal guests' own, the method passed its check against 73 measured couplings of 45 centres: HSE06's median error in a coupling's size was 7%, with 65 within 30%. DD-PBE0's was 7%, r²SCAN's 10% and PBEsol's 19%. HSE06's median error in 16 measured quadrupole couplings' sizes was 8%, and 58 of 71 centres had the point group of their source's model. Signs weren't checked, and many of the measured values were read from abstracts or from others' tables. Another 8 measured centres have no finished calculation.", "known_error": "In tests in HSE06 on a few centres, the largest coupling of the atom with the most spin changed by up to 7% in a cell twice as large (5 centres, in SiC, AlN, Si₃N₄ and HfO₂), by up to 3% with a higher cutoff and finer grids (9 centres), and by under 1% when relaxed further (10). In the first two of those tests, weaker couplings changed by up to 11% and 6%. All of those were at the Γ point. For five more centres in smaller cells of InGaZnO₄, In₂O₃ and ZnO, three of them at a mean-value point, the higher cutoff and finer grids changed none by over 4%. In narrower gaps the spin reaches further, and the errors are larger: for Se⁺ in Si, in PBEsol, 512 sites on a mesh changed the nearest Si's coupling by about 20%, and a weaker one by over a factor of two. Each PAW file was tested on a few small radicals or free ions, against all-electron X2C in PySCF in the same functional, with the coupling's operator by our own code. Each isotope below has VASP's error in a for the worst test with s-like spin, and for the worst with pure p or d spin, whose a comes from polarisation alone, where there was such a test. Those errors are percentages of the all-electron HSE06 value, and a positive one lies on the side away from zero. With p or d spin, much of r²SCAN's and PBEsol's difference from HSE06 in a is this error in the core's treatment, so b and the atoms' spins compare the functionals more fairly. The field gradients weren't tested in that way. Quadrupole couplings of B, Zn, Ga, Ge and In may be somewhat off. Searching 61 defects again, with three times the random moves, found a lower state at 7 of their 183 stable charges (4%).", "definitions": "Couplings are for H = S·A·I, with the state's whole spin S, and include the sign of the isotope's magnetic moment. The isotropic part a is the contact term. The axial part b is half of the dipolar principal value of largest size, so an axial tensor has a + 2b along its axis and a − b across it. At g = 2, 28.0 MHz splits a line by 1 mT. Vzz is the electric field gradient's principal value of largest size, and η is |Vxx − Vyy|/|Vzz|. In the methods other than HSE06, b and Vzz are from the principal values whose axes lie nearest to HSE06's. An atom's spin is the net spin, in electrons, of all the space that is nearer to it than to any other atom, so a vacancy's is shared among its neighbours. The parts by angular momentum are those within its PAW sphere, which misses much of a diffuse orbital and can take in some of a neighbour's. Places are in Å from the defect's middle. They and the axes are in the Cartesian frame of the primitive cell below. A small v is a vacancy.", "structure_in_HSE06": {"in_words": "A 3-fold site of N is empty.", "atoms_as_element_x_y_z_spin": ["Si -1.31 0.85 0.00 0.10", "Si -0.32 -1.53 0.00 0.10", "Si 1.67 0.73 0.00 0.44"]}, "spin_on_all_atoms_by_element": {"HSE06": {"N": 0.3, "Si": 0.7}, "DD-PBE0": {"N": 0.3, "Si": 0.7}, "r²SCAN": {"N": 0.3, "Si": 0.7}, "PBEsol": {"N": 0.32, "Si": 0.68}}, "isotopes": {"²⁹Si": {"I": "1/2", "γ/2π_MHz/T": -8.465, "natural_abundance_percent": 4.6832, "tests_on_radicals": {"with s-like spin": {"all_electron_a_in_HSE06_MHz": -416, "VASP's_error_percent": {"HSE06": 1, "r²SCAN": -5, "PBEsol": 2}}, "with pure p spin": {"all_electron_a_in_HSE06_MHz": -145, "VASP's_error_percent": {"HSE06": 3, "r²SCAN": -15, "PBEsol": 8}}, "VASP's_error_in_b_in_HSE06_percent": -1}}, "¹⁴N": {"I": "1", "γ/2π_MHz/T": 3.078, "Q_barn": 0.02044, "natural_abundance_percent": 99.632, "tests_on_radicals": {"with s-like spin": {"all_electron_a_in_HSE06_MHz": 127, "VASP's_error_percent": {"HSE06": 2, "r²SCAN": 13, "PBEsol": 5}}, "with pure p spin": {"all_electron_a_in_HSE06_MHz": 26.2, "VASP's_error_percent": {"HSE06": 6, "r²SCAN": 67, "PBEsol": 22}}, "VASP's_error_in_b_in_HSE06_percent": 3}}}, "about_the_shells": "No symmetry was imposed on the runs. The approximate point group has those of the crystal's operations that keep the nearby atoms within 0.07 Å (0.2 Å in a flexible network, if its bonds match), and the main spins and their couplings within 15%, in HSE06 or on a mesh if one was run. Spins and tensors are averaged over it, since the supercell and its k-point often have less symmetry than the defect. Where they split like nuclei by more than that, the group found is too low. A shell is the nuclei of one element that lie about as far from the defect's middle and whose principal values match within about 5% of the largest, by symmetry or by chance. Its values are their mean, and its place, neighbours and axis are those of one of them. Only the defect's own atoms, those with the most spin and the most strongly coupled are given, and none that lies nearly as close to the defect's image in the next cell. The values are for one frozen structure, whose spin can be gathered on fewer atoms than ESR finds. A real centre that hops or tunnels between like distortions shows their average, and one on another of the host's sites may differ.", "approximate_point_group": "Cs", "shells": [{"nucleus": "²⁹Si", "count": 1, "role": "the one with the most spin in HSE06", "place_Å": "1.67 0.73 0.00", "neighbours": "3 N at 1.73 to 1.74 Å", "spin_on_each_atom": {"HSE06": 0.444, "DD-PBE0": 0.444, "r²SCAN": 0.447, "PBEsol": 0.404}, "spin_in_its_sphere_in_HSE06": {"s": 0.086, "p": 0.141, "d": 0.011}, "isotropic_a_MHz": {"HSE06": -796, "DD-PBE0": -797, "r²SCAN": -824, "PBEsol": -740}, "axial_b_MHz": {"HSE06": -49.5, "DD-PBE0": -49.7, "r²SCAN": -49.3, "PBEsol": -43.8}, "principal_values_in_HSE06_MHz": [-895, -747, -746], "axis_of_b_in_HSE06": "0.93 0.38 0.00"}, {"nucleus": "²⁹Si", "count": 1, "place_Å": "-0.32 -1.53 0.00", "from_the_nearest_atom_with_the_most_spin_Å": 3.02, "neighbours": "3 N at 1.76 to 1.80 Å", "spin_on_each_atom": {"HSE06": 0.102, "DD-PBE0": 0.102, "r²SCAN": 0.101, "PBEsol": 0.105}, "spin_in_its_sphere_in_HSE06": {"s": 0.017, "p": 0.022, "d": 0.01}, "isotropic_a_MHz": {"HSE06": -161, "DD-PBE0": -161, "r²SCAN": -165, "PBEsol": -169}, "axial_b_MHz": {"HSE06": -11.5, "DD-PBE0": -11.5, "r²SCAN": -12.3, "PBEsol": -10.3}, "principal_values_in_HSE06_MHz": [-184, -151, -147], "axis_of_b_in_HSE06": "-0.55 0.84 0.00"}, {"nucleus": "²⁹Si", "count": 1, "place_Å": "-1.31 0.85 0.00", "from_the_nearest_atom_with_the_most_spin_Å": 2.99, "neighbours": "3 N at 1.75 to 1.77 Å", "spin_on_each_atom": {"HSE06": 0.102, "DD-PBE0": 0.103, "r²SCAN": 0.099, "PBEsol": 0.108}, "spin_in_its_sphere_in_HSE06": {"s": 0.008, "p": 0.019, "d": 0.012}, "isotropic_a_MHz": {"HSE06": -75.8, "DD-PBE0": -76.1, "r²SCAN": -80.9, "PBEsol": -86.6}, "axial_b_MHz": {"HSE06": -9.7, "DD-PBE0": -9.73, "r²SCAN": -10.1, "PBEsol": -9.18}, "principal_values_in_HSE06_MHz": [-95.2, -68.9, -63.3], "axis_of_b_in_HSE06": "-0.16 0.99 0.00"}, {"nucleus": "¹⁴N", "count": 1, "place_Å": "1.50 2.45 0.00", "from_the_nearest_atom_with_the_most_spin_Å": 1.73, "neighbours": "3 Si at 1.73 Å", "spin_on_each_atom": {"HSE06": 0.073, "DD-PBE0": 0.073, "r²SCAN": 0.072, "PBEsol": 0.073}, "spin_in_its_sphere_in_HSE06": {"s": 0.01, "p": 0.044}, "isotropic_a_MHz": {"HSE06": 29.1, "DD-PBE0": 29.1, "r²SCAN": 30.6, "PBEsol": 27.5}, "core's_part_of_a_in_HSE06_MHz": -3.03, "axial_b_MHz": {"HSE06": 3.57, "DD-PBE0": 3.58, "r²SCAN": 3.59, "PBEsol": 3.37}, "principal_values_in_HSE06_MHz": [36.2, 25.7, 25.3], "axis_of_b_in_HSE06": "0.66 0.75 0.00", "quadrupole_coupling_eQVzz/h_MHz": {"HSE06": -2.19, "DD-PBE0": -2.19, "r²SCAN": -2.11, "PBEsol": -2.03}, "η_in_HSE06": 0.09}, {"nucleus": "¹⁴N", "count": 1, "place_Å": "-2.87 0.04 0.00", "from_the_nearest_atom_with_the_most_spin_Å": 4.59, "neighbours": "3 Si at 1.72 to 1.75 Å", "spin_on_each_atom": {"HSE06": 0.058, "DD-PBE0": 0.058, "r²SCAN": 0.061, "PBEsol": 0.059}, "spin_in_its_sphere_in_HSE06": {"s": 0.007, "p": 0.035}, "isotropic_a_MHz": {"HSE06": 19.8, "DD-PBE0": 19.8, "r²SCAN": 22.0, "PBEsol": 18.8}, "core's_part_of_a_in_HSE06_MHz": -2.49, "axial_b_MHz": {"HSE06": 2.85, "DD-PBE0": 2.86, "r²SCAN": 3.07, "PBEsol": 2.82}, "principal_values_in_HSE06_MHz": [25.5, 17.0, 16.9], "axis_of_b_in_HSE06": "0.93 -0.36 0.00", "quadrupole_coupling_eQVzz/h_MHz": {"HSE06": -2.24, "DD-PBE0": -2.25, "r²SCAN": -2.17, "PBEsol": -2.07}, "η_in_HSE06": 0.13}, {"nucleus": "¹⁴N", "count": 2, "place_Å": "2.49 0.27 1.47", "from_the_nearest_atom_with_the_most_spin_Å": 1.74, "neighbours": "3 Si at 1.73 to 1.74 Å", "spin_on_each_atom": {"HSE06": 0.046, "DD-PBE0": 0.046, "r²SCAN": 0.045, "PBEsol": 0.045}, "spin_in_its_sphere_in_HSE06": {"s": 0.006, "p": 0.026}, "isotropic_a_MHz": {"HSE06": 17.8, "DD-PBE0": 17.8, "r²SCAN": 19.3, "PBEsol": 16.6}, "core's_part_of_a_in_HSE06_MHz": -1.77, "axial_b_MHz": {"HSE06": 2.27, "DD-PBE0": 2.27, "r²SCAN": 2.27, "PBEsol": 2.12}, "principal_values_in_HSE06_MHz": [22.4, 15.7, 15.5], "axis_of_b_in_HSE06": "0.82 0.16 0.54", "quadrupole_coupling_eQVzz/h_MHz": {"HSE06": -2.28, "DD-PBE0": -2.29, "r²SCAN": -2.21, "PBEsol": -2.12}, "η_in_HSE06": 0.13}, {"nucleus": "¹⁴N", "count": 2, "place_Å": "-1.04 -2.19 1.46", "from_the_nearest_atom_with_the_most_spin_Å": 4.25, "neighbours": "3 Si at 1.73 to 1.76 Å", "spin_on_each_atom": {"HSE06": 0.021, "DD-PBE0": 0.021, "r²SCAN": 0.021, "PBEsol": 0.021}, "spin_in_its_sphere_in_HSE06": {"s": 0.002, "p": 0.011}, "isotropic_a_MHz": {"HSE06": 7.2, "DD-PBE0": 7.21, "r²SCAN": 7.98, "PBEsol": 6.72}, "core's_part_of_a_in_HSE06_MHz": -0.79, "axial_b_MHz": {"HSE06": 1.01, "DD-PBE0": 1.02, "r²SCAN": 1.04, "PBEsol": 0.96}, "principal_values_in_HSE06_MHz": [9.23, 6.21, 6.18], "axis_of_b_in_HSE06": "-0.01 0.86 -0.52", "quadrupole_coupling_eQVzz/h_MHz": {"HSE06": -2.41, "DD-PBE0": -2.42, "r²SCAN": -2.35, "PBEsol": -2.24}, "η_in_HSE06": 0.17}, {"nucleus": "¹⁴N", "count": 2, "place_Å": "4.85 0.00 -2.92", "from_the_nearest_atom_with_the_most_spin_Å": 4.37, "neighbours": "3 Si at 1.73 Å", "spin_on_each_atom": {"HSE06": 0.005, "DD-PBE0": 0.005, "r²SCAN": 0.005, "PBEsol": 0.006}, "spin_in_its_sphere_in_HSE06": {"s": 0.001, "p": 0.003}, "isotropic_a_MHz": {"HSE06": 2.15, "DD-PBE0": 2.13, "r²SCAN": 2.42, "PBEsol": 2.57}, "core's_part_of_a_in_HSE06_MHz": -0.19, "axial_b_MHz": {"HSE06": 0.26, "DD-PBE0": 0.26, "r²SCAN": 0.28, "PBEsol": 0.28}, "principal_values_in_HSE06_MHz": [2.67, 1.89, 1.88], "axis_of_b_in_HSE06": "0.77 -0.26 -0.58", "quadrupole_coupling_eQVzz/h_MHz": {"HSE06": -2.35, "DD-PBE0": -2.35, "r²SCAN": -2.28, "PBEsol": -2.18}, "η_in_HSE06": 0.11}], "agreement_between_methods": {"about": "Each is against HSE06. The overlap is 1 − Σ|s − s′|/Σ(|s| + |s′|) over all atoms, and is 1 where their spins are the same. The counts and the mean are over the shells above that have a principal value of 5 MHz or more in HSE06, and the mean is of the changes' sizes, in the principal value whose axis lies nearest to that of HSE06's largest. DD-PBE0 has nearly HSE06's share of exact exchange in this host, so their agreement is little test.", "DD-PBE0": {"overlap_of_the_atoms'_spins": 1.0, "shells_with_the_same_sign_of_a": "7 of 7", "same_strongest_shell": true, "mean_change_in_the_largest_principal_value_percent": 0}, "r²SCAN": {"overlap_of_the_atoms'_spins": 0.99, "shells_with_the_same_sign_of_a": "7 of 7", "same_strongest_shell": true, "mean_change_in_the_largest_principal_value_percent": 6}, "PBEsol": {"overlap_of_the_atoms'_spins": 0.96, "shells_with_the_same_sign_of_a": "7 of 7", "same_strongest_shell": true, "mean_change_in_the_largest_principal_value_percent": 6}}, "host_crystal": {"space_group": "P6_3/m", "primitive_cell_Å": ["0.0000 0.0000 -2.9061", "3.8027 -6.5865 0.0000", "-7.6055 0.0000 0.0000"], "supercell_matrix": [[0, 2, 1], [0, 1, -1], [-4, -1, 0]], "nearest_image_Å": 13.2}, "run_times": ["a rough start in PBEsol or PBEsol+U, an HSE06 relaxation, and the couplings in HSE06 and then in the three other methods, in VASP (167 atoms): 2,638 s on 16 vCPUs (AMD EPYC)."]}